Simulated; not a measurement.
{"step": "cyclo[C(CC)CCCCHCH]* → CCHCHC(CC)CC*", "face": "Ru(10-11)", "about": "Part of a network of reactions for the thermal atomic layer deposition of Ru on itself. The slab was cut from the crystal at rev-vdW-DF2's lattice (a = 2.711, c = 4.276 Å), and is 6.5 Å thick, with its lowest 50% of atoms held. In rev-vdW-DF2 its surface energy is 10% above that of the lowest face that was tried, (0001). In rev-vdW-DF2's tests of this slab with Cl, CO and an adatom, a finer k-mesh than the energies' moved an energy of adsorption by up to 0.02 eV (1.0%), a wider cell (where the site was the same) by 0.008 eV (0.4%), and more held layers by 0.09 eV (4.8%), where the percentages are of those energies' mean size.", "method": "Plane-wave PAW DFT in our DFT code. rev-vdW-DF2 made the structures and vibrations, from starts that learned potentials proposed, and r²SCAN+rVV10, optB88-vdW and RPBE are single points on those structures. optB88-vdW is close kin to rev-vdW-DF2, so their agreement shows little, and RPBE has no dispersion, so it binds large fragments too weakly. A star marks what is adsorbed. Each fragment is alone in its cell on a clean face, where a film that grows is crowded and rough. Energies are electronic, with no zero-point energy unless they say so. The slab is Ru56, with its lowest 28 atoms held, in a cell of 0.93 nm² by 22.5 Å, with a dipole correction. Its k-mesh is 2×2 shifted for structures and 3×3 for energies, which are extrapolated from a Gaussian smearing of 0.2 eV. Each energy had a search for lower electronic states. rev-vdW-DF2's also tested for a magnet, and the other methods have spin only where it found one. Wavenumbers are with the slab held still, so by the reduced mass the stretch of a bond to one of its atoms is too low, by up to about half where that atom is much the lighter. Reactants and products are each at their lowest found, and apart, from runs that aren't among those timed here. Atoms count as bonded within 1.22 times the sum of their covalent radii plus 0.1 Å, and hollows of different stacking aren't told apart.", "search": "The learned potential PET-MAD began 18 scans and 40 guesses with the bonds half made, and refined the lowest, which it also tried at 24 other places. Another learned potential climbed from 32 copies of the lowest tops. DFT tried 4 of the lowest paths, and a lower one may exist. Moves between sites and conformers are taken to be faster than the step. One calculator jumped between all these structures, which is the likely cause of any warning on its trajectory's energy.", "known_errors": ["Against 15 barriers of small molecules on Ru, Rh, Ir and NiAl, derived from measurements (three are those of functionals that match molecular beams, one of them RPBE), the mean absolute error was 0.41 eV (46% of the mean size) in rev-vdW-DF2, 0.50 (55%) in r²SCAN+rVV10, 0.35 (39%) in optB88-vdW and 0.16 (18%) in RPBE. On average rev-vdW-DF2 put the 7 from the gas 0.56 eV (77%) too low, the 5 splittings on the surface 0.29 eV (31%) too low and the 3 recombinations 0.28 eV (22%) too high. In rev-vdW-DF2, 29 differences between them of over 0.2 eV (0.87 on average) were 58% off, and 86% had the right sign. So rev-vdW-DF2 missed our pass mark (0.2 eV and 25%, with differences under 50% off and 85% right in sign). RPBE met it. Trends between faces are barely tested. No measured case had a halogen, a precursor or a large ligand, or was on Mo or a silicide.", "A random 162 steps were searched again on PET-MAD alone, about three times as hard and from another seed. In rev-vdW-DF2 its top was over 0.1 eV lower (about 14% of a typical barrier) in 24, and that much higher in 11. Only 10 of the lower ones were converged saddles that lead to the products, and those were at most 0.5 eV lower.", "As a test of the program alone, VASP made r²SCAN+rVV10 single points on the same structures for 1099 steps of smaller fragments without spin. Its barriers differed from our DFT code's by a mean 0.004 eV (0.6% of their mean size), and by at most 0.03."], "outcome": "The top is a saddle that was converged on DFT's forces, with a negative curvature along its mode. DFT relaxations from its two sides gave the structures before and after it. Those could stop at 0.05 eV/Å, so either may be a shelf and no true minimum.", "top_above_the_reactants_eV": {"rev-vdW-DF2": 0.78, "r²SCAN+rVV10": 0.82, "optB88-vdW": 0.86, "RPBE": 0.81, "range": "0.08 eV, 10% of their mean size (0.08 eV without RPBE)"}, "reaction_energy_eV": {"rev-vdW-DF2": -0.8, "r²SCAN+rVV10": -0.9, "optB88-vdW": -0.69, "RPBE": -0.79, "range": "0.21 eV, 26% of their mean size (0.21 eV without RPBE)", "signs": "agree"}, "rates": {"about": "By transition-state theory, at kT/h over the highest in free energy of the top and the two sides, with no tunnelling, diffusion or count of equivalent paths. Where two fragments meet, a constant is per site, and is to be multiplied by both coverages. The adsorbate's atoms vibrate harmonically on a rigid slab, with imaginary modes and those under 50 cm⁻¹ raised to that, which understates the entropy of what is loosely bound.", "°C": [200, 300, 400], "forward": {"rev-vdW-DF2_zero_point_change_to_the_top_eV": -0.1, "rev-vdW-DF2_prefactor_over_the_top_at_300_°C_per_s": "9.8e+12", "log10_rate_constant_per_s": {"rev-vdW-DF2": [5.7, 7.0, 8.0], "r²SCAN+rVV10": [5.3, 6.7, 7.7], "optB88-vdW": [4.9, 6.3, 7.4], "RPBE": [5.3, 6.7, 7.7], "range": [0.8, 0.7, 0.6], "range_without_RPBE": [0.8, 0.7, 0.6]}}, "backward": {"rev-vdW-DF2_zero_point_change_to_the_top_eV": -0.04, "rev-vdW-DF2_prefactor_over_the_top_at_300_°C_per_s": "8.5e+12", "log10_rate_constant_per_s": {"rev-vdW-DF2": [-3.6, -0.7, 1.4], "r²SCAN+rVV10": [-5.0, -1.8, 0.4], "optB88-vdW": [-3.2, -0.3, 1.7], "RPBE": [-3.8, -0.8, 1.2], "range": [1.8, 1.5, 1.3], "range_without_RPBE": [1.8, 1.5, 1.3]}}}, "in_rev-vdW-DF2": {"apart": {"cyclo[C(CC)CCCCHCH]*": "C to 3 Ru; C to 2 Ru (×4); C to 1 Ru (×3)", "CCHCHC(CC)CC*": "C to 4 Ru (×2); C to 2 Ru (×2); C to 1 Ru (×3); C to 3 Ru"}, "along_the_path": {"before": {"eV_against_the_top_on_the_structures_mesh": -0.59, "parting_C5–C6_Å": 1.45, "bonded": "C to 4 Ru; C to 2 Ru (×4); C to 1 Ru (×2)"}, "top": {"eV_against_the_top_on_the_structures_mesh": 0.0, "parting_C5–C6_Å": 1.93, "bonded": "C to 4 Ru; C to 2 Ru (×3); C to 1 Ru (×3); C to 3 Ru"}, "after": {"eV_against_the_top_on_the_structures_mesh": -1.17, "parting_C5–C6_Å": 3.05, "bonded": "C to 4 Ru (×2); C to 2 Ru (×2); C to 3 Ru; C to 1 Ru (×2)"}}, "at_the_top": {"bonds_to_the_slab_Å": {"C1–Ru(s)": [2.1, 2.16, 2.24, 2.29], "C2–Ru(s)": [2.1, 2.12], "C3–Ru(s)": [2.51], "C4–Ru(s)": [2.13, 2.24], "C5–Ru(s)": [2.04, 2.08, 2.47], "C6–Ru(s)": [1.98, 2.11], "C7–Ru(s)": [2.26], "C9–Ru(s)": [2.23]}, "own_bonds_Å": {"C1–C2": 1.38, "C2–C3": 1.44, "C3–C4": 1.47, "C4–C5": 1.41, "C5–C6": 1.93, "C6–C7": 1.44, "C3–C9": 1.48, "C7–C9": 1.44}, "bader_charge_e": -1.77, "bader_charges_e": {"C1": -0.39, "C2": -0.38, "C3": 0.06, "C4": -0.28, "C5": -0.35, "C6": -0.36, "C7": -0.09, "C9": -0.1}, "work_function_eV": {"clean": 5.2, "with_it": 4.8}, "d_band_centre_of_the_bonded_atoms_when_clean_eV": -1.38, "largest_move_of_a_slab_atom_Å": 0.2, "wavenumbers_cm-1": "533i 174 210 261 297 311 370 378 430 432 448 469 484 508 539 592 660 777 807 855 999 1021 1108 1155 1245 1318 1331 1424 3021 3059", "structure_Å": "C1 0.00 0.00 0.99; C2 0.03 1.29 1.48; C3 0.50 2.61 1.79; C4 1.84 3.12 1.51; C5 2.22 4.48 1.41; C6 0.63 5.54 1.18; C7 -0.41 5.00 2.01; H8 -0.98 5.66 2.68; C9 -0.57 3.58 2.14; H10 -1.33 3.20 2.83; Ru(s) 1.16 -1.27 -0.22; Ru(s) 1.12 1.43 -0.33; Ru(s) -1.56 1.43 0.10; Ru(s) -1.47 -1.30 0.08; Ru(s) 1.15 4.18 -0.35; Ru(s) 3.37 2.75 0.08; Ru(s) 3.42 5.50 0.11; Ru(s) 1.15 6.88 -0.18; Ru(s) -1.48 4.17 0.20"}}, "run_times": ["a search for a fragment's poses with the learned potential PET-MAD (66 atoms): 365 s on 16 vCPUs (AMD EPYC).", "a search for a step's saddles with the learned potential PET-MAD (66 atoms): 398 s on 16 vCPUs (Intel Xeon).", "rev-vdW-DF2 search for a saddle and its ends in our DFT code, with the learned potential PET-MAD choosing the steps, 2 runs (66 atoms): 299 to 1,194 s each on 16 vCPUs (AMD EPYC, Intel Xeon).", "rev-vdW-DF2 relaxation of a slab in our DFT code (56 atoms): 27 s on 16 vCPUs (AMD EPYC).", "rev-vdW-DF2 single point on a slab in our DFT code, with a search for lower electronic states, 3 runs (56 to 66 atoms): 19 to 218 s each on 16 vCPUs (AMD EPYC).", "r²SCAN+rVV10 single point on a slab in our DFT code, with a search for lower electronic states, 2 runs (56 to 66 atoms): 124 to 134 s each on 16 vCPUs (AMD EPYC).", "optB88-vdW single point on a slab in our DFT code, with a search for lower electronic states, 2 runs (56 to 66 atoms): 45 s each on 16 vCPUs (AMD EPYC).", "RPBE single point on a slab in our DFT code, with a search for lower electronic states, 2 runs (56 to 66 atoms): 27 to 65 s each on 16 vCPUs (AMD EPYC, Intel Xeon).", "searches for saddles and their ends with a learned potential, and not DFT (66 atoms): 12 s on one shared H100.", "rev-vdW-DF2 force constants of an adsorbate by finite differences in our DFT code, 2 runs (66 atoms): 349 to 361 s each on 16 vCPUs (AMD EPYC)."]}